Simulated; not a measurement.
{"material": "amorphous Hf₀.₅Si₀.₅O₁.₄₅N₀.₃₆ on 4H-SiC", "family": "amorphous insulators on GaN and silicon carbide", "design": {"channel": "4H-SiC", "host": "Si", "guest": "Hf", "share": 0.5, "nitrogen": 0.2}, "what": "one periodic stack of amorphous Hf₀.₅Si₀.₅O₁.₄₅N₀.₃₆ and 4H-SiC(0001), with two interfaces", "formula": "Hf19C120H24N16O64Si139", "method": "Quenched from the melt with the learned potential PET-MAD, and partly relaxed in r²SCAN with the channel's inner planes held. The barriers use this stack's line-up, HSE06 edges for the channel, and dielectric-dependent PBE0 edges for the vibrating glass. The channel is two mirrored halves, whose backs are capped with hydrogen and face each other across a gap.", "check_against_measurements": {"summary": "Barriers for holes were compared with 18 photoemission values from three groups, mostly of simple oxides on GaN. A change of insulator within one group's values was 0.63 eV off, against 1.03 eV for predicting no change, but among the metal oxides alone it was hardly better than predicting no change. Barriers for electrons failed the same check (1.6 eV off, no better than no change), and oxynitrides, the interface's own dipole and the other properties are unchecked.", "properties": {"barrier for holes": {"bar": "missed, with an error in a change of 0.63 eV, where 0.5 was allowed and predicting no change gives 1.03", "least_change_taken_as_resolved": "0.65 eV"}}, "failed": {"barrier for electrons": "an error in a change of 1.63 eV, against a bar of 0.50 and 1.60 for predicting no change"}}, "known_limit": "Against 12 measured cases on GaN and SiC, ten of this method's conduction edges were within about 0.8 eV, as often high as low. MgO's was about 3 eV too low, and that of an oxide of Al and Ti 1.5 eV too high. So a change in the barrier for electrons between insulators was no better than predicting none.", "caveats": ["By our own rule, a cell is partly crystallised if its cations' strongest Bragg peak is over half a perfect crystal's. Glassy ones have 0.15 to 0.4 of it, and some lie between.", "The hybrid's gaps of these glasses can miss those of real films by about 2 eV either way. Silica's is 9.9 eV against a measured 8.9 (Afanas'ev and Stesmans, 2000), and MgO's barriers on GaN are 2.3 eV for holes and 0.1 for electrons, against a measured 1.2 and 2.8 (Supardan and colleagues, 2019)."], "against_photoemission": "This very pair wasn't compared. In the check's Al₂Hf₂O₇ on 4H-SiC, the insulator's conduction edge over the channel's valence edge is 0.24 eV below one group's measured value, and the barrier for holes is 1.01 eV above one group's measured value. In the check's HfO₂ on 4H-SiC, the insulator's conduction edge over the channel's valence edge is 0.23 eV above one group's measured value, and the barrier for holes is 0.57 eV above one group's measured value. In the check's SiO₂ on 4H-SiC, the insulator's conduction edge over the channel's valence edge is 0.13 eV above one group's measured value, and the barrier for holes is 0.88 eV above one group's measured value. Nitrogen moves the valence edge, and this design may miss by another amount.", "quench_ps": 13.8, "partly_crystallised": false, "strongest_bragg_peak_of_the_cations": 0.164, "barriers_ev": {"electrons": 0.94, "holes": 1.724}, "r2scan_gap_at_one_k_point_ev": 2.459, "largest_force_left_ev_angstrom": 0.131, "structure_from_learned_potential": {"lattice_angstrom": [[9.228, 5.328, 0.0], [-9.228, 5.328, 0.0], [0.0, 0.0, 45.242]], "sites_fractional": [["Si", 0.0016, 0.5034, 0.6033], ["Si", 0.167, 0.8361, 0.6077], ["Si", 0.9966, 0.0032, 0.6073], ["Si", 0.1599, 0.3371, 0.6069], ["Si", 0.3369, 0.669, 0.6068], ["Si", 0.3268, 0.1659, 0.6043], ["Si", 0.4996, 0.5022, 0.6053], ["Si", 0.6659, 0.8377, 0.6064], ["Si", 0.4979, 0.0038, 0.6063], ["Si", 0.6677, 0.3364, 0.6052], ["Si", 0.8322, 0.6644, 0.6079], ["Si", 0.8307, 0.1676, 0.605], ["C", 0.1713, 0.6719, 0.5925], ["C", 0.3305, 0.0003, 0.5917], ["C", 0.1614, 0.1696, 0.5925], ["C", 0.331, 0.5001, 0.5924], ["C", 0.4992, 0.8366, 0.5921], ["C", 0.4988, 0.3346, 0.5922], ["C", 0.6678, 0.6696, 0.5927], ["C", 0.8319, 0.0009, 0.592], ["C", 0.665, 0.169, 0.5916], ["C", 0.8323, 0.5016, 0.5912], ["C", 0.9988, 0.835, 0.5941], ["C", 0.9966, 0.3337, 0.591], ["Si", 0.1685, 0.6686, 0.5504], ["Si", 0.3325, 0.9992, 0.5502], ["Si", 0.1651, 0.1671, 0.5504], ["Si", 0.3327, 0.4999, 0.5504], ["Si", 0.4996, 0.8338, 0.5504], ["Si", 0.5, 0.3338, 0.5501], ["Si", 0.6673, 0.6675, 0.5506], ["Si", 0.833, 0.9996, 0.5503], ["Si", 0.6664, 0.1671, 0.55], ["Si", 0.8327, 0.5002, 0.5499], ["Si", 0.9997, 0.8336, 0.5512], ["Si", 0.9994, 0.333, 0.5498], ["C", 0.1667, 0.5, 0.5363], ["C", 0.3333, 0.8333, 0.5363], ["C", 0.1667, 1.0, 0.5363], ["C", 0.3333, 0.3333, 0.5363], ["C", 0.5, 0.6667, 0.5363], ["C", 0.5, 0.1667, 0.5363], ["C", 0.6667, 0.5, 0.5363], ["C", 0.8333, 0.8333, 0.5363], ["C", 0.6667, 1.0, 0.5363], ["C", 0.8333, 0.3333, 0.5363], ["C", 0.0, 0.6667, 0.5363], ["C", 0.0, 0.1667, 0.5363], ["Si", 0.1667, 0.5, 0.4944], ["Si", 0.3333, 0.8333, 0.4944], ["Si", 0.1667, 1.0, 0.4944], ["Si", 0.3333, 0.3333, 0.4944], ["Si", 0.5, 0.6667, 0.4944], ["Si", 0.5, 0.1667, 0.4944], ["Si", 0.6667, 0.5, 0.4944], ["Si", 0.8333, 0.8333, 0.4944], ["Si", 0.6667, 1.0, 0.4944], ["Si", 0.8333, 0.3333, 0.4944], ["Si", 0.0, 0.6667, 0.4944], ["Si", 0.0, 0.1667, 0.4944], ["C", 0.1667, 0.6667, 0.4805], ["C", 0.3333, 0.0, 0.4805], ["C", 0.1667, 0.1667, 0.4805], ["C", 0.3333, 0.5, 0.4805], ["C", 0.5, 0.8333, 0.4805], ["C", 0.5, 0.3333, 0.4805], ["C", 0.6667, 0.6667, 0.4805], ["C", 0.8333, 0.0, 0.4805], ["C", 0.6667, 0.1667, 0.4805], ["C", 0.8333, 0.5, 0.4805], ["C", 0.0, 0.8333, 0.4805], ["C", 0.0, 0.3333, 0.4805], ["Si", 0.1667, 0.6667, 0.4388], ["Si", 0.3333, 0.0, 0.4388], ["Si", 0.1667, 0.1667, 0.4388], ["Si", 0.3333, 0.5, 0.4388], ["Si", 0.5, 0.8333, 0.4388], ["Si", 0.5, 0.3333, 0.4388], ["Si", 0.6667, 0.6667, 0.4388], ["Si", 0.8333, 0.0, 0.4388], ["Si", 0.6667, 0.1667, 0.4388], ["Si", 0.8333, 0.5, 0.4388], ["Si", 0.0, 0.8333, 0.4388], ["Si", 0.0, 0.3333, 0.4388], ["C", 1.0, 0.5, 0.425], ["C", 0.1667, 0.8333, 0.425], ["C", 0.0, 0.0, 0.425], ["C", 0.1667, 0.3333, 0.425], ["C", 0.3333, 0.6667, 0.425], ["C", 0.3333, 0.1667, 0.425], ["C", 0.5, 0.5, 0.425], ["C", 0.6667, 0.8333, 0.425], ["C", 0.5, 1.0, 0.425], ["C", 0.6667, 0.3333, 0.425], ["C", 0.8333, 0.6667, 0.425], ["C", 0.8333, 0.1667, 0.425], ["Si", 1.0, 0.5, 0.3831], ["Si", 0.1667, 0.8333, 0.3831], ["Si", 0.0, 0.0, 0.3831], ["Si", 0.1667, 0.3333, 0.3831], ["Si", 0.3333, 0.6667, 0.3831], ["Si", 0.3333, 0.1667, 0.3831], ["Si", 0.5, 0.5, 0.3831], ["Si", 0.6667, 0.8333, 0.3831], ["Si", 0.5, 1.0, 0.3831], ["Si", 0.6667, 0.3333, 0.3831], ["Si", 0.8333, 0.6667, 0.3831], ["Si", 0.8333, 0.1667, 0.3831], ["C", 0.1667, 0.6667, 0.3692], ["C", 0.3333, 0.0, 0.3692], ["C", 0.1667, 0.1667, 0.3692], ["C", 0.3333, 0.5, 0.3692], ["C", 0.5, 0.8333, 0.3692], ["C", 0.5, 0.3333, 0.3692], ["C", 0.6667, 0.6667, 0.3692], ["C", 0.8333, 0.0, 0.3692], ["C", 0.6667, 0.1667, 0.3692], ["C", 0.8333, 0.5, 0.3692], ["C", 0.0, 0.8333, 0.3692], ["C", 0.0, 0.3333, 0.3692], ["H", 0.1667, 0.6667, 0.3455], ["H", 0.3333, 0.0, 0.3455], ["H", 0.1667, 0.1667, 0.3455], ["H", 0.3333, 0.5, 0.3455], ["H", 0.5, 0.8333, 0.3455], ["H", 0.5, 0.3333, 0.3455], ["H", 0.6667, 0.6667, 0.3455], ["H", 0.8333, 0.0, 0.3455], ["H", 0.6667, 0.1667, 0.3455], ["H", 0.8333, 0.5, 0.3455], ["H", 0.0, 0.8333, 0.3455], ["H", 0.0, 0.3333, 0.3455], ["Si", 0.0016, 0.5093, 0.0022], ["Si", 0.1732, 0.8374, 0.0005], ["Si", 0.0023, 0.9974, 0.9982], ["Si", 0.1652, 0.337, 0.9967], ["Si", 0.3345, 0.6699, 0.0011], ["Si", 0.3378, 0.1707, 0.9999], ["Si", 0.4988, 0.4997, 0.0011], ["Si", 0.6661, 0.839, 0.0018], ["Si", 0.5008, 0.003, 0.0024], ["Si", 0.6692, 0.3392, 0.9987], ["Si", 0.8312, 0.6719, 0.9999], ["Si", 0.8404, 0.1768, 0.999], ["C", 0.1711, 0.6717, 0.0152], ["C", 0.3362, 0.0046, 0.0151], ["C", 0.1666, 0.1691, 0.0119], ["C", 0.3312, 0.501, 0.0133], ["C", 0.4997, 0.8365, 0.0154], ["C", 0.5031, 0.3356, 0.0145], ["C", 0.6652, 0.6705, 0.0141], ["C", 0.8377, 0.0053, 0.0125], ["C", 0.6698, 0.1706, 0.0126], ["C", 0.8314, 0.5049, 0.014], ["C", 0.0023, 0.834, 0.0136], ["C", 0.0032, 0.3398, 0.0137], ["Si", 0.1677, 0.6676, 0.0563], ["Si", 0.3337, 0.0008, 0.0562], ["Si", 0.1664, 0.1672, 0.0546], ["Si", 0.332, 0.4994, 0.0554], ["Si", 0.4995, 0.8336, 0.0566], ["Si", 0.5007, 0.3335, 0.0557], ["Si", 0.6664, 0.6671, 0.0558], ["Si", 0.8349, 0.0015, 0.0552], ["Si", 0.6674, 0.1677, 0.0554], ["Si", 0.8324, 0.5009, 0.0557], ["Si", 0.0005, 0.8335, 0.0555], ["Si", 0.0011, 0.3341, 0.0554], ["C", 0.1667, 0.5, 0.0694], ["C", 0.3333, 0.8333, 0.0694], ["C", 0.1667, 1.0, 0.0694], ["C", 0.3333, 0.3333, 0.0694], ["C", 0.5, 0.6667, 0.0694], ["C", 0.5, 0.1667, 0.0694], ["C", 0.6667, 0.5, 0.0694], ["C", 0.8333, 0.8333, 0.0694], ["C", 0.6667, 1.0, 0.0694], ["C", 0.8333, 0.3333, 0.0694], ["C", 0.0, 0.6667, 0.0694], ["C", 0.0, 0.1667, 0.0694], ["Si", 0.1667, 0.5, 0.1113], ["Si", 0.3333, 0.8333, 0.1113], ["Si", 0.1667, 1.0, 0.1113], ["Si", 0.3333, 0.3333, 0.1113], ["Si", 0.5, 0.6667, 0.1113], ["Si", 0.5, 0.1667, 0.1113], ["Si", 0.6667, 0.5, 0.1113], ["Si", 0.8333, 0.8333, 0.1113], ["Si", 0.6667, 1.0, 0.1113], ["Si", 0.8333, 0.3333, 0.1113], ["Si", 0.0, 0.6667, 0.1113], ["Si", 0.0, 0.1667, 0.1113], ["C", 0.1667, 0.6667, 0.1252], ["C", 0.3333, 0.0, 0.1252], ["C", 0.1667, 0.1667, 0.1252], ["C", 0.3333, 0.5, 0.1252], ["C", 0.5, 0.8333, 0.1252], ["C", 0.5, 0.3333, 0.1252], ["C", 0.6667, 0.6667, 0.1252], ["C", 0.8333, 0.0, 0.1252], ["C", 0.6667, 0.1667, 0.1252], ["C", 0.8333, 0.5, 0.1252], ["C", 0.0, 0.8333, 0.1252], ["C", 0.0, 0.3333, 0.1252], ["Si", 0.1667, 0.6667, 0.167], ["Si", 0.3333, 0.0, 0.167], ["Si", 0.1667, 0.1667, 0.167], ["Si", 0.3333, 0.5, 0.167], ["Si", 0.5, 0.8333, 0.167], ["Si", 0.5, 0.3333, 0.167], ["Si", 0.6667, 0.6667, 0.167], ["Si", 0.8333, 0.0, 0.167], ["Si", 0.6667, 0.1667, 0.167], ["Si", 0.8333, 0.5, 0.167], ["Si", 0.0, 0.8333, 0.167], ["Si", 0.0, 0.3333, 0.167], ["C", 1.0, 0.5, 0.1808], ["C", 0.1667, 0.8333, 0.1808], ["C", 0.0, 0.0, 0.1808], ["C", 0.1667, 0.3333, 0.1808], ["C", 0.3333, 0.6667, 0.1808], ["C", 0.3333, 0.1667, 0.1808], ["C", 0.5, 0.5, 0.1808], ["C", 0.6667, 0.8333, 0.1808], ["C", 0.5, 1.0, 0.1808], ["C", 0.6667, 0.3333, 0.1808], ["C", 0.8333, 0.6667, 0.1808], ["C", 0.8333, 0.1667, 0.1808], ["Si", 1.0, 0.5, 0.2226], ["Si", 0.1667, 0.8333, 0.2226], ["Si", 0.0, 0.0, 0.2226], ["Si", 0.1667, 0.3333, 0.2226], ["Si", 0.3333, 0.6667, 0.2226], ["Si", 0.3333, 0.1667, 0.2226], ["Si", 0.5, 0.5, 0.2226], ["Si", 0.6667, 0.8333, 0.2226], ["Si", 0.5, 1.0, 0.2226], ["Si", 0.6667, 0.3333, 0.2226], ["Si", 0.8333, 0.6667, 0.2226], ["Si", 0.8333, 0.1667, 0.2226], ["C", 0.1667, 0.6667, 0.2366], ["C", 0.3333, 0.0, 0.2366], ["C", 0.1667, 0.1667, 0.2366], ["C", 0.3333, 0.5, 0.2366], ["C", 0.5, 0.8333, 0.2366], ["C", 0.5, 0.3333, 0.2366], ["C", 0.6667, 0.6667, 0.2366], ["C", 0.8333, 0.0, 0.2366], ["C", 0.6667, 0.1667, 0.2366], ["C", 0.8333, 0.5, 0.2366], ["C", 0.0, 0.8333, 0.2366], ["C", 0.0, 0.3333, 0.2366], ["H", 0.1667, 0.6667, 0.2602], ["H", 0.3333, 0.0, 0.2602], ["H", 0.1667, 0.1667, 0.2602], ["H", 0.3333, 0.5, 0.2602], ["H", 0.5, 0.8333, 0.2602], ["H", 0.5, 0.3333, 0.2602], ["H", 0.6667, 0.6667, 0.2602], ["H", 0.8333, 0.0, 0.2602], ["H", 0.6667, 0.1667, 0.2602], ["H", 0.8333, 0.5, 0.2602], ["H", 0.0, 0.8333, 0.2602], ["H", 0.0, 0.3333, 0.2602], ["N", 0.5052, 0.0228, 0.6443], ["Si", 0.6623, 0.2856, 0.7242], ["O", 0.1072, 0.5875, 0.7931], ["O", 0.8389, 0.8819, 0.9142], ["O", 0.2, 0.505, 0.6913], ["O", 0.4426, 0.8522, 0.8026], ["O", 0.3503, 0.0078, 0.9138], ["O", 0.0114, 0.5129, 0.6385], ["N", 0.0933, 0.2096, 0.6926], ["N", 0.983, 0.4188, 0.9175], ["O", 0.5065, 0.7576, 0.852], ["N", 0.5238, 0.843, 0.914], ["O", 0.0946, 0.9527, 0.6897], ["Hf", 0.3505, 0.3451, 0.9364], ["O", 0.0858, 0.3224, 0.8098], ["Si", 0.9983, 0.2904, 0.9392], ["O", 0.954, 0.1566, 0.9155], ["O", 0.8211, 0.1524, 0.6409], ["Si", 0.0069, 0.0328, 0.6791], ["O", 0.9261, 0.3468, 0.6835], ["O", 0.9693, 0.4863, 0.8604], ["Si", 0.5004, 0.8339, 0.9498], ["O", 0.1124, 0.1602, 0.8499], ["O", 0.3196, 0.1591, 0.6399], ["Si", 0.0773, 0.3518, 0.6755], ["Si", 0.6665, 0.4826, 0.8322], ["Hf", 0.8826, 0.5098, 0.669], ["O", 0.7512, 0.2411, 0.747], ["O", 0.8336, 0.6413, 0.6436], ["N", 0.2097, 0.4498, 0.8695], ["O", 0.0818, 0.419, 0.7444], ["Hf", 0.7255, 0.0109, 0.9016], ["Hf", 0.1658, 0.0053, 0.8249], ["O", 0.3012, 0.8956, 0.6974], ["Hf", 0.9534, 0.4064, 0.7763], ["O", 0.8439, 0.95, 0.6957], ["O", 0.513, 0.1328, 0.8004], ["Si", 0.3672, 0.141, 0.892], ["O", 0.2196, 0.9545, 0.7825], ["Hf", 0.6869, 0.8173, 0.7219], ["N", 0.3497, 0.1629, 0.9625], ["Si", 0.5504, 0.8928, 0.831], ["O", 0.8596, 0.2052, 0.963], ["Hf", 0.3895, 0.6567, 0.8874], ["O", 0.824, 0.2122, 0.7976], ["O", 0.225, 0.1588, 0.7414], ["Si", 0.5217, 0.1551, 0.8368], ["Hf", 0.7297, 0.3588, 0.9205], ["N", 0.5597, 0.3382, 0.7476], ["Si", 0.2289, 0.5266, 0.7266], ["O", 0.6922, 0.1698, 0.9068], ["Si", 0.0821, 0.4846, 0.8842], ["O", 0.3535, 0.6938, 0.964], ["O", 0.6458, 0.8514, 0.9659], ["Si", 0.5108, 0.6684, 0.6555], ["O", 0.5457, 0.8833, 0.705], ["O", 0.8414, 0.0337, 0.8647], ["N", 0.4542, 0.5233, 0.9073], ["O", 0.6743, 0.627, 0.7442], ["Hf", 0.6623, 0.0171, 0.6665], ["O", 0.0076, 0.5361, 0.9673], ["O", 0.8252, 0.6169, 0.838], ["O", 0.9899, 0.0133, 0.6436], ["Si", 0.3958, 0.8633, 0.7214], ["Hf", 0.3649, 0.1587, 0.7695], ["O", 0.0285, 0.6794, 0.6914], ["Hf", 0.9169, 0.1097, 0.8218], ["O", 0.3621, 0.6634, 0.6434], ["O", 0.3255, 0.4328, 0.7281], ["O", 0.1396, 0.3466, 0.6425], ["O", 0.5409, 0.4813, 0.8543], ["Hf", 0.0198, 0.0413, 0.8882], ["N", 0.5051, 0.2994, 0.9061], ["O", 0.1625, 0.8051, 0.8273], ["Si", 0.146, 0.8377, 0.6796], ["O", 0.5059, 0.5223, 0.642], ["Hf", 0.1049, 0.6722, 0.934], ["O", 0.9936, 0.7643, 0.9202], ["O", 0.4449, 0.9844, 0.7491], ["N", 0.2013, 0.8501, 0.9631], ["O", 0.7352, 0.5321, 0.8991], ["Si", 0.6831, 0.5004, 0.7661], ["Hf", 0.4843, 0.19, 0.6641], ["O", 0.4849, 0.4797, 0.966], ["O", 0.5461, 0.648, 0.6912], ["O", 0.6519, 0.3249, 0.8397], ["Hf", 0.2526, 0.7819, 0.7831], ["O", 0.3031, 0.2226, 0.8049], ["Hf", 0.6428, 0.058, 0.7758], ["O", 0.8376, 0.5104, 0.7692], ["Si", 0.3358, 0.0092, 0.9494], ["O", 0.9889, 0.9661, 0.962], ["N", 0.3661, 0.115, 0.8551], ["O", 0.7179, 0.4344, 0.7028], ["Si", 0.2465, 0.2566, 0.7127], ["O", 0.5977, 0.1592, 0.6989], ["O", 0.6998, 0.9327, 0.7549], ["N", 0.1584, 0.3353, 0.9579], ["Si", 0.5631, 0.4709, 0.8911], ["O", 0.6839, 0.3476, 0.9628], ["N", 0.3948, 0.278, 0.6939], ["Si", 0.9029, 0.8211, 0.9401], ["O", 0.1718, 0.8409, 0.6442], ["O", 0.6996, 0.9568, 0.8125], ["Hf", 0.5369, 0.4661, 0.71], ["O", 0.4858, 0.9831, 0.9637], ["O", 0.6154, 0.4964, 0.7988], ["Hf", 0.0158, 0.6928, 0.8571], ["O", 0.6657, 0.3409, 0.6427], ["N", 0.648, 0.8342, 0.6449], ["O", 0.225, 0.1577, 0.9041], ["N", 0.1953, 0.6699, 0.8941], ["O", 0.9877, 0.9897, 0.8063], ["N", 0.3045, 0.7014, 0.74], ["Hf", 0.2456, 0.3551, 0.8344], ["O", 0.0468, 0.8985, 0.8647], ["O", 0.8181, 0.6879, 0.9637], ["O", 0.5658, 0.0342, 0.8492]]}, "structure_after_r2scan": {"lattice_angstrom": [[9.228, 5.328, 0.0], [-9.228, 5.328, 0.0], [0.0, 0.0, 45.242]], "sites_fractional": [["Si", 0.0012, 0.5004, 0.6033], ["Si", 0.1667, 0.8329, 0.6075], ["Si", 0.9967, 1.0, 0.6071], ["Si", 0.1596, 0.3339, 0.6066], ["Si", 0.3364, 0.6657, 0.6067], ["Si", 0.3274, 0.1637, 0.604], ["Si", 0.4989, 0.4993, 0.6048], ["Si", 0.6653, 0.8343, 0.6064], ["Si", 0.4977, 0.0009, 0.6058], ["Si", 0.6676, 0.3339, 0.6047], ["Si", 0.832, 0.6615, 0.6078], ["Si", 0.83, 0.164, 0.6048], ["C", 0.1708, 0.6692, 0.5925], ["C", 0.3299, 0.9977, 0.5916], ["C", 0.1617, 0.1671, 0.5926], ["C", 0.3302, 0.4972, 0.5922], ["C", 0.4989, 0.8339, 0.592], ["C", 0.4987, 0.3326, 0.592], ["C", 0.6675, 0.6669, 0.5926], ["C", 0.8321, 0.9981, 0.5919], ["C", 0.6651, 0.1668, 0.5913], ["C", 0.8326, 0.4994, 0.591], ["C", 0.9988, 0.8326, 0.5941], ["C", 0.9962, 0.3311, 0.591], ["Si", 0.1686, 0.668, 0.5504], ["Si", 0.3325, 0.9986, 0.5502], ["Si", 0.1651, 0.1667, 0.5504], ["Si", 0.3323, 0.4993, 0.5503], ["Si", 0.4995, 0.8334, 0.5504], ["Si", 0.5, 0.3335, 0.55], ["Si", 0.6675, 0.6672, 0.5506], ["Si", 0.8329, 0.999, 0.5503], ["Si", 0.6665, 0.1667, 0.55], ["Si", 0.8327, 0.4997, 0.5498], ["Si", 0.9996, 0.8331, 0.5511], ["Si", 0.9991, 0.3323, 0.5498], ["C", 0.1667, 0.5, 0.5363], ["C", 0.3333, 0.8333, 0.5363], ["C", 0.1667, 1.0, 0.5363], ["C", 0.3333, 0.3333, 0.5363], ["C", 0.5, 0.6667, 0.5363], ["C", 0.5, 0.1667, 0.5363], ["C", 0.6667, 0.5, 0.5363], ["C", 0.8333, 0.8333, 0.5363], ["C", 0.6667, 1.0, 0.5363], ["C", 0.8333, 0.3333, 0.5363], ["C", 0.0, 0.6667, 0.5363], ["C", 0.0, 0.1667, 0.5363], ["Si", 0.1667, 0.5, 0.4944], ["Si", 0.3333, 0.8333, 0.4944], ["Si", 0.1667, 1.0, 0.4944], ["Si", 0.3333, 0.3333, 0.4944], ["Si", 0.5, 0.6667, 0.4944], ["Si", 0.5, 0.1667, 0.4944], ["Si", 0.6667, 0.5, 0.4944], ["Si", 0.8333, 0.8333, 0.4944], ["Si", 0.6667, 1.0, 0.4944], ["Si", 0.8333, 0.3333, 0.4944], ["Si", 0.0, 0.6667, 0.4944], ["Si", 0.0, 0.1667, 0.4944], ["C", 0.1667, 0.6667, 0.4805], ["C", 0.3333, 0.0, 0.4805], ["C", 0.1667, 0.1667, 0.4805], ["C", 0.3333, 0.5, 0.4805], ["C", 0.5, 0.8333, 0.4805], ["C", 0.5, 0.3333, 0.4805], ["C", 0.6667, 0.6667, 0.4805], ["C", 0.8333, 0.0, 0.4805], ["C", 0.6667, 0.1667, 0.4805], ["C", 0.8333, 0.5, 0.4805], ["C", 0.0, 0.8333, 0.4805], ["C", 0.0, 0.3333, 0.4805], ["Si", 0.1667, 0.6667, 0.4388], ["Si", 0.3333, 0.0, 0.4388], ["Si", 0.1667, 0.1667, 0.4388], ["Si", 0.3333, 0.5, 0.4388], ["Si", 0.5, 0.8333, 0.4388], ["Si", 0.5, 0.3333, 0.4388], ["Si", 0.6667, 0.6667, 0.4388], ["Si", 0.8333, 0.0, 0.4388], ["Si", 0.6667, 0.1667, 0.4388], ["Si", 0.8333, 0.5, 0.4388], ["Si", 0.0, 0.8333, 0.4388], ["Si", 0.0, 0.3333, 0.4388], ["C", 1.0, 0.5, 0.425], ["C", 0.1667, 0.8333, 0.425], ["C", 0.0, 0.0, 0.425], ["C", 0.1667, 0.3333, 0.425], ["C", 0.3333, 0.6667, 0.425], ["C", 0.3333, 0.1667, 0.425], ["C", 0.5, 0.5, 0.425], ["C", 0.6667, 0.8333, 0.425], ["C", 0.5, 1.0, 0.425], ["C", 0.6667, 0.3333, 0.425], ["C", 0.8333, 0.6667, 0.425], ["C", 0.8333, 0.1667, 0.425], ["Si", 1.0, 0.5, 0.3831], ["Si", 0.1667, 0.8333, 0.3831], ["Si", 0.0, 0.0, 0.3831], ["Si", 0.1667, 0.3333, 0.3831], ["Si", 0.3333, 0.6667, 0.3831], ["Si", 0.3333, 0.1667, 0.3831], ["Si", 0.5, 0.5, 0.3831], ["Si", 0.6667, 0.8333, 0.3831], ["Si", 0.5, 1.0, 0.3831], ["Si", 0.6667, 0.3333, 0.3831], ["Si", 0.8333, 0.6667, 0.3831], ["Si", 0.8333, 0.1667, 0.3831], ["C", 0.1667, 0.6667, 0.3692], ["C", 0.3333, 0.0, 0.3692], ["C", 0.1667, 0.1667, 0.3692], ["C", 0.3333, 0.5, 0.3692], ["C", 0.5, 0.8333, 0.3692], ["C", 0.5, 0.3333, 0.3692], ["C", 0.6667, 0.6667, 0.3692], ["C", 0.8333, 0.0, 0.3692], ["C", 0.6667, 0.1667, 0.3692], ["C", 0.8333, 0.5, 0.3692], ["C", 0.0, 0.8333, 0.3692], ["C", 0.0, 0.3333, 0.3692], ["H", 0.1667, 0.6667, 0.3455], ["H", 0.3333, 0.0, 0.3455], ["H", 0.1667, 0.1667, 0.3455], ["H", 0.3333, 0.5, 0.3455], ["H", 0.5, 0.8333, 0.3455], ["H", 0.5, 0.3333, 0.3455], ["H", 0.6667, 0.6667, 0.3455], ["H", 0.8333, 0.0, 0.3455], ["H", 0.6667, 0.1667, 0.3455], ["H", 0.8333, 0.5, 0.3455], ["H", 0.0, 0.8333, 0.3455], ["H", 0.0, 0.3333, 0.3455], ["Si", 0.0005, 0.5062, 0.0017], ["Si", 0.1719, 0.8342, 0.0003], ["Si", 0.0011, 0.9941, 0.9982], ["Si", 0.1648, 0.3337, 0.9965], ["Si", 0.3337, 0.667, 0.0011], ["Si", 0.3375, 0.1677, 0.9996], ["Si", 0.4978, 0.4967, 0.0008], ["Si", 0.6655, 0.8364, 0.0016], ["Si", 0.5005, 0.0002, 0.0023], ["Si", 0.6688, 0.336, 0.9987], ["Si", 0.8301, 0.6685, 0.0001], ["Si", 0.8396, 0.1733, 0.9989], ["C", 0.1698, 0.6685, 0.0149], ["C", 0.3357, 0.0018, 0.0149], ["C", 0.1664, 0.1664, 0.0116], ["C", 0.3309, 0.4987, 0.0131], ["C", 0.4993, 0.8341, 0.0153], ["C", 0.5027, 0.3333, 0.0143], ["C", 0.6642, 0.6679, 0.0138], ["C", 0.8371, 0.0028, 0.0124], ["C", 0.6693, 0.1678, 0.0125], ["C", 0.8312, 0.5023, 0.0139], ["C", 0.0014, 0.8314, 0.0137], ["C", 0.0025, 0.3374, 0.0134], ["Si", 0.1674, 0.667, 0.0561], ["Si", 0.3336, 0.0004, 0.0561], ["Si", 0.1663, 0.1666, 0.0545], ["Si", 0.3318, 0.499, 0.0553], ["Si", 0.4993, 0.8331, 0.0565], ["Si", 0.5007, 0.333, 0.0556], ["Si", 0.6661, 0.6665, 0.0557], ["Si", 0.8347, 0.0009, 0.0551], ["Si", 0.6672, 0.1671, 0.0553], ["Si", 0.8323, 0.5004, 0.0556], ["Si", 0.0004, 0.8329, 0.0554], ["Si", 0.0011, 0.3338, 0.0553], ["C", 0.1667, 0.5, 0.0694], ["C", 0.3333, 0.8333, 0.0694], ["C", 0.1667, 1.0, 0.0694], ["C", 0.3333, 0.3333, 0.0694], ["C", 0.5, 0.6667, 0.0694], ["C", 0.5, 0.1667, 0.0694], ["C", 0.6667, 0.5, 0.0694], ["C", 0.8333, 0.8333, 0.0694], ["C", 0.6667, 1.0, 0.0694], ["C", 0.8333, 0.3333, 0.0694], ["C", 0.0, 0.6667, 0.0694], ["C", 0.0, 0.1667, 0.0694], ["Si", 0.1667, 0.5, 0.1113], ["Si", 0.3333, 0.8333, 0.1113], ["Si", 0.1667, 1.0, 0.1113], ["Si", 0.3333, 0.3333, 0.1113], ["Si", 0.5, 0.6667, 0.1113], ["Si", 0.5, 0.1667, 0.1113], ["Si", 0.6667, 0.5, 0.1113], ["Si", 0.8333, 0.8333, 0.1113], ["Si", 0.6667, 1.0, 0.1113], ["Si", 0.8333, 0.3333, 0.1113], ["Si", 0.0, 0.6667, 0.1113], ["Si", 0.0, 0.1667, 0.1113], ["C", 0.1667, 0.6667, 0.1252], ["C", 0.3333, 0.0, 0.1252], ["C", 0.1667, 0.1667, 0.1252], ["C", 0.3333, 0.5, 0.1252], ["C", 0.5, 0.8333, 0.1252], ["C", 0.5, 0.3333, 0.1252], ["C", 0.6667, 0.6667, 0.1252], ["C", 0.8333, 0.0, 0.1252], ["C", 0.6667, 0.1667, 0.1252], ["C", 0.8333, 0.5, 0.1252], ["C", 0.0, 0.8333, 0.1252], ["C", 0.0, 0.3333, 0.1252], ["Si", 0.1667, 0.6667, 0.167], ["Si", 0.3333, 0.0, 0.167], ["Si", 0.1667, 0.1667, 0.167], ["Si", 0.3333, 0.5, 0.167], ["Si", 0.5, 0.8333, 0.167], ["Si", 0.5, 0.3333, 0.167], ["Si", 0.6667, 0.6667, 0.167], ["Si", 0.8333, 0.0, 0.167], ["Si", 0.6667, 0.1667, 0.167], ["Si", 0.8333, 0.5, 0.167], ["Si", 0.0, 0.8333, 0.167], ["Si", 0.0, 0.3333, 0.167], ["C", 1.0, 0.5, 0.1808], ["C", 0.1667, 0.8333, 0.1808], ["C", 0.0, 0.0, 0.1808], ["C", 0.1667, 0.3333, 0.1808], ["C", 0.3333, 0.6667, 0.1808], ["C", 0.3333, 0.1667, 0.1808], ["C", 0.5, 0.5, 0.1808], ["C", 0.6667, 0.8333, 0.1808], ["C", 0.5, 1.0, 0.1808], ["C", 0.6667, 0.3333, 0.1808], ["C", 0.8333, 0.6667, 0.1808], ["C", 0.8333, 0.1667, 0.1808], ["Si", 1.0, 0.5, 0.2226], ["Si", 0.1667, 0.8333, 0.2226], ["Si", 0.0, 0.0, 0.2226], ["Si", 0.1667, 0.3333, 0.2226], ["Si", 0.3333, 0.6667, 0.2226], ["Si", 0.3333, 0.1667, 0.2226], ["Si", 0.5, 0.5, 0.2226], ["Si", 0.6667, 0.8333, 0.2226], ["Si", 0.5, 1.0, 0.2226], ["Si", 0.6667, 0.3333, 0.2226], ["Si", 0.8333, 0.6667, 0.2226], ["Si", 0.8333, 0.1667, 0.2226], ["C", 0.1667, 0.6667, 0.2366], ["C", 0.3333, 0.0, 0.2366], ["C", 0.1667, 0.1667, 0.2366], ["C", 0.3333, 0.5, 0.2366], ["C", 0.5, 0.8333, 0.2366], ["C", 0.5, 0.3333, 0.2366], ["C", 0.6667, 0.6667, 0.2366], ["C", 0.8333, 0.0, 0.2366], ["C", 0.6667, 0.1667, 0.2366], ["C", 0.8333, 0.5, 0.2366], ["C", 0.0, 0.8333, 0.2366], ["C", 0.0, 0.3333, 0.2366], ["H", 0.1667, 0.6667, 0.2602], ["H", 0.3333, 0.0, 0.2602], ["H", 0.1667, 0.1667, 0.2602], ["H", 0.3333, 0.5, 0.2602], ["H", 0.5, 0.8333, 0.2602], ["H", 0.5, 0.3333, 0.2602], ["H", 0.6667, 0.6667, 0.2602], ["H", 0.8333, 0.0, 0.2602], ["H", 0.6667, 0.1667, 0.2602], ["H", 0.8333, 0.5, 0.2602], ["H", 0.0, 0.8333, 0.2602], ["H", 0.0, 0.3333, 0.2602], ["N", 0.5065, 0.0183, 0.6439], ["Si", 0.6588, 0.2704, 0.7241], ["O", 0.1092, 0.5713, 0.7927], ["O", 0.8345, 0.8701, 0.9146], ["O", 0.1992, 0.494, 0.6914], ["O", 0.4392, 0.8351, 0.8028], ["O", 0.3494, 0.9979, 0.9139], ["O", 0.0092, 0.5075, 0.6385], ["N", 0.0921, 0.1987, 0.6922], ["N", 0.9805, 0.4069, 0.9171], ["O", 0.5044, 0.7421, 0.8524], ["N", 0.5202, 0.8333, 0.9136], ["O", 0.1013, 0.948, 0.6891], ["Hf", 0.3496, 0.3369, 0.9364], ["O", 0.0823, 0.3064, 0.8095], ["Si", 0.9968, 0.2802, 0.9389], ["O", 0.9539, 0.1461, 0.9153], ["O", 0.8167, 0.144, 0.6407], ["Si", 0.0072, 0.022, 0.6789], ["O", 0.9246, 0.3373, 0.683], ["O", 0.9677, 0.4696, 0.8594], ["Si", 0.4988, 0.828, 0.9496], ["O", 0.1069, 0.144, 0.8499], ["O", 0.3244, 0.1569, 0.6397], ["Si", 0.076, 0.3418, 0.6754], ["Si", 0.6679, 0.466, 0.8323], ["Hf", 0.8789, 0.5012, 0.6686], ["O", 0.7477, 0.2245, 0.7466], ["O", 0.8327, 0.6357, 0.6434], ["N", 0.2083, 0.4365, 0.8697], ["O", 0.0782, 0.4023, 0.7441], ["Hf", 0.7255, 0.0001, 0.9018], ["Hf", 0.1615, 0.9884, 0.825], ["O", 0.3004, 0.8793, 0.6971], ["Hf", 0.9536, 0.3896, 0.7767], ["O", 0.8461, 0.9349, 0.6958], ["O", 0.51, 0.1179, 0.8005], ["Si", 0.3675, 0.1306, 0.8919], ["O", 0.2196, 0.9416, 0.7827], ["Hf", 0.6882, 0.8046, 0.7218], ["N", 0.3504, 0.1584, 0.962], ["Si", 0.5484, 0.8763, 0.831], ["O", 0.8584, 0.1969, 0.9627], ["Hf", 0.3879, 0.6438, 0.8877], ["O", 0.8224, 0.1934, 0.797], ["O", 0.222, 0.1457, 0.7417], ["Si", 0.5202, 0.1397, 0.8369], ["Hf", 0.7326, 0.3485, 0.9209], ["N", 0.5588, 0.3231, 0.7477], ["Si", 0.2259, 0.5123, 0.7268], ["O", 0.691, 0.1583, 0.9071], ["Si", 0.0796, 0.4714, 0.8839], ["O", 0.3514, 0.6889, 0.9637], ["O", 0.6448, 0.8477, 0.9656], ["Si", 0.5104, 0.6623, 0.6556], ["O", 0.5441, 0.8688, 0.7048], ["O", 0.8384, 0.019, 0.8648], ["N", 0.456, 0.5119, 0.9065], ["O", 0.6734, 0.6114, 0.7445], ["Hf", 0.66, 0.0111, 0.6667], ["O", 0.0049, 0.531, 0.9666], ["O", 0.8272, 0.6006, 0.8371], ["O", 0.9883, 0.0057, 0.6435], ["Si", 0.395, 0.8485, 0.7214], ["Hf", 0.3614, 0.1462, 0.7701], ["O", 0.0246, 0.6711, 0.6911], ["Hf", 0.9129, 0.0916, 0.8218], ["O", 0.3623, 0.6584, 0.6433], ["O", 0.3237, 0.4203, 0.7282], ["O", 0.1383, 0.3396, 0.6423], ["O", 0.5446, 0.4681, 0.8541], ["Hf", 0.0184, 0.0275, 0.8883], ["N", 0.507, 0.2885, 0.9055], ["O", 0.1566, 0.7875, 0.8269], ["Si", 0.1465, 0.8278, 0.6795], ["O", 0.5045, 0.5173, 0.6414], ["Hf", 0.1069, 0.6673, 0.934], ["O", 0.9962, 0.7615, 0.9206], ["O", 0.4432, 0.9694, 0.7489], ["N", 0.201, 0.8454, 0.9629], ["O", 0.7391, 0.5204, 0.8985], ["Si", 0.6832, 0.4845, 0.7662], ["Hf", 0.4861, 0.1853, 0.6638], ["O", 0.4801, 0.4743, 0.9656], ["O", 0.5458, 0.637, 0.691], ["O", 0.653, 0.3084, 0.8398], ["Hf", 0.2503, 0.7669, 0.7832], ["O", 0.2993, 0.2094, 0.8052], ["Hf", 0.6393, 0.0424, 0.7758], ["O", 0.8384, 0.4951, 0.7687], ["Si", 0.3362, 0.0036, 0.9495], ["O", 0.9885, 0.9609, 0.9619], ["N", 0.3644, 0.1014, 0.8549], ["O", 0.711, 0.4176, 0.7021], ["Si", 0.2434, 0.2427, 0.7128], ["O", 0.5947, 0.1447, 0.6986], ["O", 0.6967, 0.9188, 0.7544], ["N", 0.1581, 0.3286, 0.9574], ["Si", 0.5663, 0.4598, 0.8909], ["O", 0.6828, 0.3409, 0.9627], ["N", 0.3935, 0.2669, 0.6944], ["Si", 0.9024, 0.8146, 0.9406], ["O", 0.1723, 0.8341, 0.644], ["O", 0.6968, 0.9382, 0.8123], ["Hf", 0.533, 0.4547, 0.7106], ["O", 0.485, 0.9782, 0.9633], ["O", 0.6145, 0.477, 0.7988], ["Hf", 0.015, 0.6773, 0.8578], ["O", 0.6653, 0.3365, 0.6421], ["N", 0.6465, 0.8286, 0.645], ["O", 0.2248, 0.1478, 0.9033], ["N", 0.1881, 0.6576, 0.8929], ["O", 0.9853, 0.9739, 0.8058], ["N", 0.3027, 0.6868, 0.7401], ["Hf", 0.2402, 0.3386, 0.8345], ["O", 0.0426, 0.8834, 0.8645], ["O", 0.8162, 0.6817, 0.9639], ["O", 0.5655, 0.0191, 0.8489]]}, "definitions": "The barrier for holes is the channel's valence edge less the insulator's, and that for electrons is the insulator's conduction edge less the channel's. By our own rule, the glass's valence edge passes over one filled level for every 20 anions, which in oxides usually puts it 0.2 to 0.7 eV under the highest, and with nitrogen can put it further. Its conduction edge passes over up to as many empty levels that are spread over fewer than ten atoms.", "run_times": ["r²SCAN and HSE06 on the channel's crystal (8 atoms): 8 s on 16 vCPUs (Intel Xeon).", "melt, quench and vibrations of the glass with PET-MAD, 6 runs (107 atoms): 2,197 to 2,683 s each on 4 vCPUs (AMD EPYC).", "r²SCAN relaxation of the glass in the DFT code, 6 runs (107 atoms): 166 to 1,080 s each on 16 vCPUs (AMD EPYC, Intel Xeon).", "levels of the glass in the DFT code, once with HSE06 and twice with dielectric-dependent PBE0, 6 runs (107 atoms): 377 to 903 s each on 16 vCPUs (AMD EPYC, Intel Xeon).", "melt and quench of the insulator on the channel with PET-MAD, 10 runs (286 atoms): 690 to 2,000 s each on 16 vCPUs (AMD EPYC, Intel Xeon).", "r²SCAN relaxation of the stack in the DFT code, 10 runs (382 atoms): 276 to 646 s each on 16 vCPUs (AMD EPYC, Intel Xeon)."]}